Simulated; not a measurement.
{"property": "formation energy and charge levels of a defect in a 2D semiconductor or insulator", "host": "monolayer GaTe (GaSe type)", "formula": "GaTe", "defect": "an adatom of F", "symbol": "F_ad", "series": ["Adatoms on monolayer GaTe, with what is put in changing", "Monolayers with F as an adatom, with the host changing"], "method": "Plane-wave PAW DFT in our DFT code, on a free-standing monolayer that repeats only in its plane, with no symmetry and no vibrations. r²SCAN+rVV10 made 95 rough relaxations in a cell of 36 sites at one k-point, from different sites, remade bonds, random moves and net spins, and from the lowest neutral shapes among 120 relaxations in the learned potential PET-MAD and in another. r²SCAN+rVV10 relaxed the lowest few at each charge in the main cell of 144 sites at Γ, and HSE06, which has no dispersion here, relaxed the lowest few of those, and each charge's shape at the next. r²SCAN+rVV10 also tried HSE06's lowest. rev-vdW-DF2 relaxed only r²SCAN+rVV10's lowest, or failing that HSE06's. Each of these three functionals has its own lattice, which is held. Forces were brought under 0.025 eV/Å. The charges from −2 to +2 were tried. The screened hybrid is a single point on HSE06's structure. It is r²SCAN with a share of exact exchange that follows the sheet's calculated screening, from 11% at short range to 100% at long range. Spin–orbit coupling is only in the values that name it, which are single points with any moment along the normal. Each listed charge's lowest state in the main cell was tested by our DFT code's search for lower electronic states. A charged cell is corrected to a lone defect by our own form of the dielectric-slab correction (after Komsa and others, Phys. Rev. X 4, 031044), with r²SCAN+rVV10's static polarisabilities and the far atoms' potentials.", "lab_check_and_known_error": "This kind missed its lab check for levels, sites and ionisation energies, and passed it for the type of doping. The levels were measured by tunnelling in Mo and W dichalcogenides on substrates, while these sheets are free, and are themselves uncertain by 0.1 to 0.35 eV. With spin–orbit shifts added, HSE06's one-electron levels missed 21 measured depths by 0.30 eV on average (14% of the gap, against a mark of 10%), mostly by being shallower, and ordered 87% of clearly different pairs rightly. Its charge transition levels missed 12 by 0.29 eV (15%), the screened hybrid's by 0.27 (14%), and both ordered only 55% rightly. HSE06 had the measured type of doping in 24 of 26 cases, and the site, shape or spin in 10 of 14, some of them measured on thicker crystals, and two hosts' ionisation energies missed by 3% on average. Before doubtful measurements were set aside those were 25 of 29, 10 of 15 and, for three hosts, 6%. No formation energy was checked against a measurement. In r²SCAN+rVV10, and mostly in Mo and W dichalcogenides, a cell about twice as large moved formation energies and levels by 0.02 eV on average (under 1% of the mean energy or gap), though a shallow carrier's can move by 0.2. In that functional VASP repeated 49 formation energies to 0.02 eV on average (0.7% of their mean size), and 99 levels to under 0.01 eV (0.3% of the gap). In 59 cases from across this kind, a search with three times the starts found an HSE06 state that was over 0.1 eV lower (4% of a typical gap) at 10 of 195 charges, by up to 0.85 eV, though at none in a Mo or W dichalcogenide.", "definitions": "A defect counts as named while its guests stay near their sites and no other atom leaves its own by most of a bond. Other defects of the same atoms, such as swaps, weren't searched in full. Charge transition levels are thermodynamic, between the lowest shapes and spins found at each charge, and include the weakly screened energy of charging a sheet in vacuum. Of the band gaps, only the screened hybrid's and G₀W₀'s have that energy too, so a level just beyond another method's edge (a negative depth) can be inside a free sheet's gap. The screened hybrid's depths can be a few tenths of an eV too large, as its gap is mostly wider than G₀W₀'s and lacks spin–orbit coupling. A substrate or a dielectric would narrow the gap, and make donors and acceptors shallower. A carrier spreads over the cell if its mean weight on the outer half of the atoms is over 60% of that on all. A charge that is only such a carrier isn't counted, and a method that doesn't hold a charge has no value for its levels. A defect that is positive at mid-gap acts as a donor, and one that is negative as an acceptor, while a neutral one may still be a deep trap. There two charges are given where a level lies within 0.1 eV, and a neutral defect's spread carrier counts as given up. The screening length is 2π times the in-plane polarisability. One-electron levels are Kohn–Sham eigenvalues above that method's valence band, aligned by the far atoms with no charge correction. They're among the ten bands on either side of the last filled one, less those that spread over the cell. Without spin or spin–orbit coupling each holds two electrons. HSE06's solid reservoirs have r²SCAN+rVV10's cells, which are scaled to its own minimum unless they hold layers, chains or molecules. In a limit that is rich in one of the host's elements, the monolayer sets the other's, and no further compound is considered. A method in which the monolayer is unstable against its elements has no such limits. Heights count from the bent sheet, and nearest atoms are in Å from the defect's middle, with z along the normal. Moments are Hirshfeld's. A small v is a vacancy.", "notes": ["In HSE06 and r²SCAN+rVV10 neutral F_ad is metastable, since the same atoms are lower as another defect, which is described at the end. No barrier between them was calculated, and no other neutral value is of that form.", "At the charge +2, r²SCAN+rVV10 didn't hold a further hole at the defect.", "At the charge -2, r²SCAN+rVV10 didn't hold a further electron at the defect."], "host_values": {"lattice_constants_Å": {"HSE06": [4.091], "r²SCAN+rVV10": [4.064], "rev-vdW-DF2": [4.107]}, "bonds_in_HSE06_Å": {"Ga–Ga": [2.45], "Ga–Te": [2.67]}, "band_gap_eV": {"HSE06": 2.17, "screened hybrid": 2.83, "r²SCAN+rVV10": 1.85, "rev-vdW-DF2": 1.45, "r²SCAN+rVV10 with spin–orbit coupling": 1.71, "G₀W₀ from r²SCAN, on HSE06's structure": 2.87}, "valence_band_from_the_vacuum_eV": {"HSE06": -5.73, "screened hybrid": -6.09, "r²SCAN+rVV10": -5.54, "rev-vdW-DF2": -5.5, "r²SCAN+rVV10 with spin–orbit coupling": -5.41}, "static_screening_length_in_r²SCAN+rVV10_Å": 44.5, "carriers_trapped_by_the_perfect_sheet": {"about": "In the same cells and methods, the sheet with no defect was searched for a pair of holes or of electrons that traps itself, from joined atoms and broken bonds, and in HSE06 for a single carrier, from a few distortions. A positive depth means that they are lower trapped than in the band, and a negative one that the state is metastable. No barrier to trapping was calculated, and none of this was checked against a measurement.", "states": [{"carriers": "a hole", "structure_in_HSE06": "No bond is made or broken. The largest moment is 0.07 μB, on Te.", "transition": "(+1/0)", "above_the_valence_band_eV": {"HSE06": -0.29, "screened hybrid": 0.07}}]}, "formation_energy_eV_per_formula_unit": {"HSE06": -0.93, "r²SCAN+rVV10": -0.72, "rev-vdW-DF2": -0.58}}, "formation_energy_when_neutral_eV": {"caution": "Some of these results are doubtful; see the notes after them.", "from F₂ gas": {"HSE06": -1.51, "r²SCAN+rVV10": -1.59, "rev-vdW-DF2": -1.59}, "notes_on_the_results": {"caution": ["In HSE06 the neutral adatom has moved one of the sheet's atoms 1.7 Å off its site, so this isn't a plain adatom's value. At the charge 0 the same atoms were 0.3 eV lower as another defect, in HSE06, which isn't counted."]}}, "energy_released_as_the_free_neutral_atom_joins_the_sheet_eV": {"HSE06": 2.28, "r²SCAN+rVV10": 2.45, "rev-vdW-DF2": 2.77}, "charge_with_the_Fermi_level_at_mid_gap": {"HSE06": "+1 or 0 or -1", "screened hybrid": "0 or -1", "r²SCAN+rVV10": "0 or -1", "rev-vdW-DF2": "+1 or 0 or -1"}, "charges_stable_within_the_gap": {"HSE06": [1, 0, -1], "screened hybrid": [1, 0, -1]}, "charge_transition_levels": [{"transition": "(+1/0)", "caution": "Some of these results are doubtful; see the notes after them.", "from_the_vacuum_eV": {"HSE06": -4.69, "screened hybrid": -4.84, "r²SCAN+rVV10": -4.73, "rev-vdW-DF2": -4.79, "r²SCAN+rVV10 with spin–orbit coupling": -4.73}, "above_the_valence_band_eV": {"HSE06": 1.03, "screened hybrid": 1.25, "r²SCAN+rVV10": 0.8, "rev-vdW-DF2": 0.7, "r²SCAN+rVV10 with spin–orbit coupling": 0.68}, "below_the_conduction_band_eV": {"HSE06": 1.14, "screened hybrid": 1.58, "r²SCAN+rVV10": 1.04, "rev-vdW-DF2": 0.75, "r²SCAN+rVV10 with spin–orbit coupling": 1.03}, "notes_on_the_results": {"caution": ["In HSE06 the neutral adatom has moved one of the sheet's atoms 1.7 Å off its site, so this isn't a plain adatom's value. At the charge +1 the same atoms were 1.2 eV lower as another defect, in r²SCAN+rVV10's rough search, which isn't counted. At the charge 0 the same atoms were 0.3 eV lower as another defect, in HSE06, which isn't counted."]}}, {"transition": "(0/-1)", "caution": "Some of these results are doubtful; see the notes after them.", "from_the_vacuum_eV": {"HSE06": -4.56, "screened hybrid": -4.62, "r²SCAN+rVV10": -4.62, "rev-vdW-DF2": -4.75, "r²SCAN+rVV10 with spin–orbit coupling": -4.61}, "above_the_valence_band_eV": {"HSE06": 1.17, "screened hybrid": 1.47, "r²SCAN+rVV10": 0.91, "rev-vdW-DF2": 0.75, "r²SCAN+rVV10 with spin–orbit coupling": 0.8}, "below_the_conduction_band_eV": {"HSE06": 1.01, "screened hybrid": 1.37, "r²SCAN+rVV10": 0.93, "rev-vdW-DF2": 0.7, "r²SCAN+rVV10 with spin–orbit coupling": 0.91}, "notes_on_the_results": {"caution": ["In HSE06 the neutral adatom has moved one of the sheet's atoms 1.7 Å off its site, so this level may join two forms. At the charge 0 the same atoms were 0.3 eV lower as another defect, in HSE06, which isn't counted. At the charge -1 the same atoms were 1.2 eV lower as another defect, in r²SCAN+rVV10's rough search, which isn't counted."]}}], "agreement_of_the_methods": "HSE06, r²SCAN+rVV10 and rev-vdW-DF2 agree on the sign of the formation energy from the elements, and span 0.08 eV, or 5% of the largest. HSE06, screened hybrid, r²SCAN+rVV10 and rev-vdW-DF2 agree on its charge at mid-gap, though a level lies close to there. From the vacuum, the 4 functionals' (+1/0) levels span 0.15 eV, or 7% of HSE06's gap. From the vacuum, the 4 functionals' (0/-1) levels span 0.19 eV, or 9% of HSE06's gap.", "states": [{"charge": 1, "method": "HSE06", "net_spin_μB": 0, "structure": "One Ga lies 1.64 Å outwards and 0.10 Å sideways from a site of Ga, with 1 F at 1.76 Å and 3 Te at 2.61 (×2) and 2.64 Å. From it, that site's other neighbours are 1 Ga at 4.26 Å. One Te lies 1.34 Å inwards and 0.58 Å sideways from a site of Te, with 4 Ga at 2.64, 2.74 and 2.83 (×2) Å. One F lies 1.95 Å beyond the sheet's outer plane of atoms, leaning from its nearest atom, with 1 Ga at 1.76 Å. Those two sites are 2.68 Å apart. The sheet bends by 0.3 Å across the cell.", "Bader_charges_e": ["Ga +1.17", "Te -0.60", "F -0.74"], "one_electron_levels_in_the_gap_eV": {"HSE06": ["1.95: empty, 56% on Te, 44% on Ga"], "r²SCAN+rVV10 with spin–orbit coupling": ["1.49 (×2): empty"]}, "charge_correction_eV": 0.62, "nearest_atoms": ["Ga 0.93 0.54 2.92", "Te -0.70 -0.40 1.06", "F 0.12 0.07 4.41", "Ga 0.50 0.29 -1.31", "Te 0.85 3.15 2.85", "Te 3.15 -0.84 2.84", "Ga -3.33 0.63 0.84", "Ga -1.12 -3.19 0.84", "Ga -3.38 0.50 -1.61", "Ga -1.25 -3.18 -1.61", "Te -3.17 -4.11 2.27", "Te -5.15 -0.70 2.27", "Te -1.35 -0.78 -2.84", "Te -3.27 2.76 2.42", "Te 0.75 -4.21 2.42", "Te 0.81 2.75 -2.20", "Te 2.79 -0.68 -2.20", "Ga -1.22 4.05 1.33", "Ga 2.90 -3.08 1.33"], "next_states_found": [{"higher_by_eV": {"HSE06": 0.41}, "net_spin_μB": 0, "structure": "One Ga lies 1.77 Å outwards from a site of Ga, with 1 F at 1.77 Å and 3 Te at 2.63 Å. From it, that site's other neighbours are 1 Ga at 5.04 Å. One F lies 2.29 Å beyond the sheet's outer plane of atoms, in line with a site of Ga along the normal, with 1 Ga at 1.77 Å."}]}, {"charge": 0, "method": "HSE06", "net_spin_μB": 1, "structure": "One Ga lies 1.67 Å outwards from a site of Ga, with 1 F at 1.78 Å and 3 Te at 2.63 Å. From it, that site's other neighbours are 1 Ga at 4.10 Å. One F lies 2.20 Å beyond the sheet's outer plane of atoms, in line with a site of Ga along the normal, with 1 Ga at 1.78 Å.", "largest_moments_μB": ["Ga 0.43", "Te 0.14", "Te 0.14", "Te 0.14"], "Bader_charges_e": ["Ga +1.13", "F -0.76"], "one_electron_levels_in_the_gap_eV": {"HSE06": ["0.30: up, filled, 55% on Te, 45% on Ga", "1.54: down, empty, 51% on Te, 49% on Ga"], "r²SCAN+rVV10 with spin–orbit coupling": ["0.18: filled", "1.01: empty"]}, "nearest_atoms": ["Ga 0.00 0.00 2.95", "F 0.00 0.00 4.74", "Ga 0.00 0.00 -1.15", "Te 0.00 2.61 2.66", "Te 2.26 -1.30 2.65", "Te -2.26 -1.30 2.66", "Ga -4.11 0.03 1.26", "Ga -2.08 3.55 1.26", "Ga 2.07 3.55 1.25", "Ga -2.04 -3.57 1.25", "Ga 2.03 -3.57 1.25", "Ga 4.10 0.03 1.25"], "next_states_found": [{"higher_by_eV": {"HSE06": 0.11}, "net_spin_μB": 1, "structure": "One Ga lies 1.85 Å outwards from a site of Ga, with 1 F at 1.77 Å and 3 Te at 2.61 and 2.63 (×2) Å. From it, that site's other neighbours are 1 Ga at 4.15 Å. One F lies 2.32 Å beyond the sheet's outer plane of atoms, leaning from its nearest atom, with 1 Ga at 1.77 Å. Around a taken site of Ga, Ga–Te has closed from 4.39 to 3.21 Å. The sheet bends by 0.2 Å across the cell."}]}, {"charge": -1, "method": "HSE06", "net_spin_μB": 0, "structure": "One F lies 1.34 Å beyond the sheet's outer plane of atoms, in line with a site of Ga along the normal, with 1 Ga at 1.86 Å. The sheet bends by 0.2 Å across the cell.", "Bader_charges_e": ["F -0.80"], "one_electron_levels_in_the_gap_eV": {"HSE06": ["0.03 (×2): filled, 62% on Te, 38% on Ga", "0.40: filled, 64% on Te, 35% on Ga"], "r²SCAN+rVV10 with spin–orbit coupling": ["0.33 (×2): filled"]}, "charge_correction_eV": 0.7, "nearest_atoms": ["F 0.00 0.00 4.06", "Ga 0.00 0.00 2.19", "Te 2.30 -1.33 2.66", "Te 0.00 2.66 2.66", "Te -2.31 -1.33 2.66"], "next_states_found": [{"higher_by_eV": {"HSE06": 0.03}, "net_spin_μB": 0, "structure": "One Ga lies 1.57 Å outwards from a site of Ga, with 1 F at 1.80 Å and 3 Te at 2.63 Å. From it, that site's other neighbours are 1 Ga at 3.46 Å. One F lies 2.12 Å beyond the sheet's outer plane of atoms, in line with a site of Ga along the normal, with 1 Ga at 1.80 Å."}, {"higher_by_eV": {"HSE06": 0.26}, "net_spin_μB": 0, "structure": "One F lies 1.20 Å beyond the sheet's outer plane of atoms, in a hollow, with 3 Te at 2.58 and 2.62 (×2) Å."}]}], "lowest_neutral_shapes_of_the_search": [{"method": "r²SCAN+rVV10, roughly, in the small cell", "above_the_lowest_eV": 0.0, "net_spin_μB": 1, "structure": "One Ga lies 1.63 Å outwards and 0.07 Å sideways from a site of Ga, with 1 F at 1.78 Å and 3 Te at 2.61 Å. From it, that site's other neighbours are 1 Ga at 3.95 Å. One F lies 2.14 Å beyond the sheet's outer plane of atoms, in line with a site of Ga along the normal, with 1 Ga at 1.78 Å."}, {"method": "r²SCAN+rVV10, roughly, in the small cell", "above_the_lowest_eV": 0.12, "net_spin_μB": 1, "structure": "One Ga lies 1.80 Å outwards and 0.16 Å sideways from a site of Ga, with 1 F at 1.77 Å and 3 Te at 2.61 Å. From it, that site's other neighbours are 1 Ga at 3.93 Å. One F lies 2.27 Å beyond the sheet's outer plane of atoms, in line with a site of Ga along the normal, with 1 Ga at 1.77 Å. Around a taken site of Ga, Ga–Te has closed from 4.37 to 3.33 Å."}, {"method": "r²SCAN+rVV10, roughly, in the small cell", "above_the_lowest_eV": 0.34, "net_spin_μB": 1, "structure": "One F lies 1.47 Å beyond the sheet's outer plane of atoms, leaning from its nearest atom, with 1 Te at 2.08 Å."}], "the_same_neutral_atoms_as_another_defect": {"lower_by_eV": {"HSE06": 0.34, "r²SCAN+rVV10": 0.66}, "method": "HSE06", "net_spin_μB": 1, "structure": "One F lies 0.16 Å from the sheet's middle plane, leaning from its nearest atom, with 1 Ga at 1.93 Å."}, "run_times": ["r²SCAN+rVV10 single point in our DFT code (36 atoms): 15 s on 4 vCPUs (AMD EPYC).", "r²SCAN+rVV10 rough relaxations of the search, up to eight in turn, in our DFT code, 17 runs (37 atoms): 149 to 8,043 s each on 4 vCPUs (AMD EPYC, Intel Xeon).", "relaxations with a learned potential, and not DFT (37 atoms): 12 s on one shared H100.", "relaxations with the learned potential PET-MAD, and not DFT (37 atoms): 101 s on 16 vCPUs (AMD EPYC).", "r²SCAN+rVV10 single point in our DFT code, 4 runs (144 to 145 atoms): 92 to 356 s each on 16 vCPUs (AMD EPYC, Intel Xeon).", "r²SCAN+rVV10 relaxation in our DFT code, in which at least one calculation stopped for want of memory, 7 runs (145 atoms): 137 to 729 s each on 16 vCPUs (AMD EPYC, AMD EPYC 9755, Intel Xeon).", "r²SCAN+rVV10 relaxation in our DFT code, 6 runs (145 atoms): 172 to 604 s each on 60 vCPUs (AMD EPYC, Intel Xeon).", "r²SCAN+rVV10 relaxation in our DFT code, 3 runs (145 atoms): 157 to 940 s each on 16 vCPUs (AMD EPYC, AMD EPYC 9755, Intel Xeon).", "HSE06 single point in our DFT code (144 atoms): 22 s on one H200.", "HSE06 relaxation in our DFT code, 3 runs (145 atoms): 581 to 1,722 s each on 16 vCPUs (AMD EPYC, Intel Xeon).", "HSE06 relaxation in our DFT code, in which at least one calculation stopped for want of memory, 3 runs (145 atoms): 1,231 to 4,418 s each on 16 vCPUs (Intel Xeon).", "HSE06 relaxation in our DFT code, 8 runs (145 atoms): 22 to 47 s each on one H100.", "HSE06 relaxation in our DFT code (145 atoms): 1,292 s on 60 vCPUs (Intel Xeon).", "r²SCAN+rVV10 relaxation in our DFT code (145 atoms): 34 s on one H100.", "r²SCAN+rVV10 search for a lower electronic state in our DFT code, in which at least one calculation stopped for want of memory, 4 runs (145 atoms): 139 to 255 s each on 16 vCPUs (AMD EPYC, Intel Xeon).", "r²SCAN+rVV10 search for a lower electronic state in our DFT code, 4 runs (145 atoms): 19 to 36 s each on one H100.", "HSE06 search for a lower electronic state in our DFT code, 5 runs (145 atoms): 74 to 103 s each on one H100.", "screened hybrid single point in our DFT code (144 atoms): 80 s on one H200.", "screened hybrid single point with a search for a lower electronic state in our DFT code, 3 runs (145 atoms): 113 to 231 s each on one H100.", "rev-vdW-DF2 single point in our DFT code (144 atoms): 76 s on 16 vCPUs (AMD EPYC).", "rev-vdW-DF2 relaxation with a search for a lower electronic state in our DFT code, 3 runs (145 atoms): 236 to 1,760 s each on 16 vCPUs (AMD EPYC, Intel Xeon).", "r²SCAN+rVV10 spin–orbit single point in our DFT code (144 atoms): 25 s on one H200.", "r²SCAN+rVV10 spin–orbit single point with a search for a lower electronic state in our DFT code, 3 runs (145 atoms): 22 to 73 s each on one H100.", "r²SCAN+rVV10 single point in our DFT code, in which at least one calculation stopped for want of memory (145 atoms): 263 s on 16 vCPUs (Intel Xeon).", "r²SCAN+rVV10 single point in our DFT code (145 atoms): 15 s on one H100."]}